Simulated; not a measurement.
{"material": "amorphous Si₁O₀.₈N₀.₈ on In₂AsP", "family": "amorphous insulators on silicon, germanium and other cubic channels", "design": {"channel": "In2AsP", "host": "Si", "guest": null, "share": 0.2, "nitrogen": 0.5}, "what": "one periodic stack of amorphous Si₁O₀.₈N₀.₈ and In₂AsP(001), with two interfaces", "formula": "In48As20N60O60P20Si69", "method": "A stack is periodic, with two abrupt interfaces on In₂AsP(001), and has no native oxide, interlayer, hydrogen or fixed charge. Both of the channel's faces end in In. The insulator has just enough extra anions to take the electrons of the faces' cut bonds. The channel is an unstrained, ordered cell of eight atoms, and not a random alloy. The insulator was melted and quenched between the faces by the learned potential PET-MAD, with every mass set to 25 u, under restraints that keep the channel whole, its back bonds free of anions, the anions apart and the film unpolarised. Then r²SCAN relaxed it for up to about eight steps at one k-point, with the channel's inner planes held, and lined up the two sides by the potentials at their atoms. The insulator's edges are medians over 5 cells of the glass alone, which PET-MAD quenched and r²SCAN relaxed. They are from PBE0 with 1/ε∞ of exact exchange, in one snapshot of PET-MAD's zero-point and 300 K vibrations. The channel's edges are HSE06's at r²SCAN's lattice, with the valence edge raised as spin–orbit coupling raises r²SCAN's. The code is our DFT code, but for the channel's lattice and spin–orbit shift and the glass's ε∞, which are VASP's.", "check_against_measurements": {"summary": "This method failed its check, against internal photoemission from one group on 12 channels and photoemission from seven groups on silicon. Between channels, a change in the insulator's conduction edge over the channel's valence edge was 0.68 eV off (root mean square), where 0.5 was allowed and predicting no change gives 0.70. A change of insulator was 0.69 eV off for electrons, against 0.64, and 0.87 for holes, against 0.92. Without silica, both were about twice as far off as predicting no change. Against internal photoemission, the conduction edges of insulators other than silica lay 0.5 eV too low on silicon, on average, and 0.5 eV too high on germanium. Barriers for holes were 0.7 eV too high on average, and Al₂O₃'s and HfO₂'s on silicon 0.9 to 2.3 eV too high. Nine of the alloy channels weren't compared, SiGe among them. The channel's gap, which the barrier for electrons subtracts, is unchecked, as are the density, the permittivity and the bonds.", "properties": {}}, "caveats": ["The potential feels no long-range field, and it sets where the ions near the interface end up, and so the interface's dipole. Melting eight pairs again in r²SCAN moved their mean barriers by up to 0.7 eV, and the standard errors leave that out.", "A stack has a gap if r²SCAN gives it over 0.3 eV at its one k-point. The others are averaged in, and the mean is unsound if they are the majority.", "By our own rule, a cell is partly crystallised if its cations' strongest Bragg peak is over half a perfect crystal's. Glassy ones have 0.15 to 0.4 of it, and some lie between.", "The hybrid's gaps of these glasses can miss those of real films by about 2 eV either way. Silica's is 9.9 eV against a measured 8.9 (Afanas'ev and Stesmans, 2000)."], "this_stack": {"electron_barrier_ev": 3.714, "hole_barrier_ev": 1.971, "r2scan_gap_at_one_k_point_ev": 0.925}, "mean_of_all_stacks": {"electron_barrier_ev": 3.92, "hole_barrier_ev": 1.765, "percent_with_a_gap": 50.0}, "partly_crystallised": false, "strongest_bragg_peak_of_the_cations": 0.201, "mean_atom_of_the_channel_faces": {"bonds_to_insulator_anions": 2.125, "bonds_to_insulator_cations": 0.438, "bonds_along_the_face": 0.0, "share_with_under_four_bonds": 0.188}, "largest_force_left_ev_angstrom": 0.317, "quench_ps": 13.8, "structure_from_learned_potential": {"lattice_angstrom": [[12.012, 0.0, 0.0], [0.0, 12.012, 0.0], [0.0, 0.0, 33.833]], "sites_fractional": [["In", 0.01, 0.0068, 0.4498], ["In", 0.2247, 0.2526, 0.4415], ["In", 0.9668, 0.5132, 0.464], ["In", 0.2137, 0.7149, 0.4347], ["In", 0.4837, 0.9721, 0.4341], ["In", 0.7368, 0.2088, 0.4482], ["In", 0.5392, 0.5175, 0.4307], ["In", 0.7027, 0.7294, 0.4474], ["P", 0.1183, 0.3908, 0.3996], ["As", 0.3697, 0.1287, 0.4013], ["P", 0.1224, 0.8822, 0.4016], ["As", 0.3783, 0.6328, 0.395], ["P", 0.6489, 0.3617, 0.3979], ["As", 0.887, 0.1269, 0.3992], ["P", 0.6361, 0.8774, 0.3971], ["As", 0.8606, 0.6209, 0.405], ["In", 0.0119, 0.2592, 0.3558], ["In", 0.2447, 0.0008, 0.355], ["In", 0.996, 0.7465, 0.3585], ["In", 0.2458, 0.4959, 0.3548], ["In", 0.5079, 0.2541, 0.3564], ["In", 0.7552, 0.0089, 0.3542], ["In", 0.5101, 0.7582, 0.3529], ["In", 0.7516, 0.5004, 0.3544], ["P", 0.125, 0.125, 0.3106], ["As", 0.375, 0.375, 0.3106], ["P", 0.125, 0.625, 0.3106], ["As", 0.375, 0.875, 0.3106], ["P", 0.625, 0.125, 0.3106], ["As", 0.875, 0.375, 0.3106], ["P", 0.625, 0.625, 0.3106], ["As", 0.875, 0.875, 0.3106], ["In", 0.004, 0.0, 0.2663], ["In", 0.246, 0.25, 0.2663], ["In", 0.004, 0.5, 0.2663], ["In", 0.246, 0.75, 0.2663], ["In", 0.504, 0.0, 0.2663], ["In", 0.746, 0.25, 0.2663], ["In", 0.504, 0.5, 0.2663], ["In", 0.746, 0.75, 0.2663], ["P", 0.125, 0.375, 0.2219], ["As", 0.375, 0.125, 0.2219], ["P", 0.125, 0.875, 0.2219], ["As", 0.375, 0.625, 0.2219], ["P", 0.625, 0.375, 0.2219], ["As", 0.875, 0.125, 0.2219], ["P", 0.625, 0.875, 0.2219], ["As", 0.875, 0.625, 0.2219], ["In", 0.004, 0.25, 0.1775], ["In", 0.246, 0.0, 0.1775], ["In", 0.004, 0.75, 0.1775], ["In", 0.246, 0.5, 0.1775], ["In", 0.504, 0.25, 0.1775], ["In", 0.746, 0.0, 0.1775], ["In", 0.504, 0.75, 0.1775], ["In", 0.746, 0.5, 0.1775], ["P", 0.125, 0.125, 0.1331], ["As", 0.375, 0.375, 0.1331], ["P", 0.125, 0.625, 0.1331], ["As", 0.375, 0.875, 0.1331], ["P", 0.625, 0.125, 0.1331], ["As", 0.875, 0.375, 0.1331], ["P", 0.625, 0.625, 0.1331], ["As", 0.875, 0.875, 0.1331], ["In", 0.9959, 0.0102, 0.087], ["In", 0.2453, 0.2486, 0.09], ["In", 0.006, 0.5, 0.0914], ["In", 0.2476, 0.7479, 0.0934], ["In", 0.5127, 0.996, 0.0895], ["In", 0.7547, 0.2359, 0.0852], ["In", 0.5132, 0.4889, 0.0892], ["In", 0.7414, 0.7556, 0.0893], ["P", 0.1265, 0.3769, 0.0473], ["As", 0.3756, 0.1197, 0.0474], ["P", 0.115, 0.8604, 0.0543], ["As", 0.3885, 0.6315, 0.0518], ["P", 0.6207, 0.3561, 0.0413], ["As", 0.881, 0.1271, 0.0339], ["P", 0.6464, 0.8958, 0.0436], ["As", 0.8756, 0.6255, 0.0503], ["In", 0.9611, 0.3396, 0.9995], ["In", 0.2499, 0.9691, 0.0159], ["In", 0.9875, 0.7557, 0.0013], ["In", 0.245, 0.5206, 0.0142], ["In", 0.4913, 0.2319, 0.9958], ["In", 0.8141, 0.9554, 0.9802], ["In", 0.5147, 0.7637, 0.0113], ["In", 0.7503, 0.4922, 0.0085], ["N", 0.9944, 0.9304, 0.8195], ["O", 0.339, 0.322, 0.6675], ["O", 0.4872, 0.7006, 0.8796], ["O", 0.4893, 0.6216, 0.6044], ["O", 0.3469, 0.0813, 0.6694], ["Si", 0.0458, 0.3087, 0.5842], ["O", 0.7647, 0.048, 0.4734], ["O", 0.0493, 0.3549, 0.7636], ["N", 0.8439, 0.1849, 0.8876], ["N", 0.4554, 0.3809, 0.7644], ["Si", 0.2097, 0.5509, 0.6794], ["O", 0.8713, 0.8826, 0.7459], ["O", 0.0852, 0.7979, 0.7675], ["Si", 0.0006, 0.508, 0.6343], ["Si", 0.5474, 0.0214, 0.7793], ["Si", 0.6334, 0.1486, 0.5407], ["Si", 0.8248, 0.7016, 0.8368], ["O", 0.9039, 0.1824, 0.5117], ["Si", 0.2435, 0.261, 0.5425], ["Si", 0.0797, 0.9601, 0.9411], ["O", 0.3781, 0.8539, 0.9855], ["N", 0.0108, 0.7429, 0.5416], ["Si", 0.5841, 0.1478, 0.834], ["Si", 0.4095, 0.8101, 0.8824], ["O", 0.2403, 0.4356, 0.7899], ["Si", 0.5548, 0.5658, 0.6416], ["Si", 0.3228, 0.6207, 0.5221], ["N", 0.3758, 0.3847, 0.8938], ["Si", 0.8666, 0.2981, 0.6385], ["Si", 0.2299, 0.4737, 0.5943], ["Si", 0.7621, 0.0615, 0.8956], ["N", 0.242, 0.0135, 0.7277], ["Si", 0.2428, 0.3064, 0.7018], ["O", 0.4253, 0.8575, 0.4723], ["N", 0.696, 0.8582, 0.6903], ["N", 0.797, 0.5611, 0.952], ["Si", 0.9609, 0.8413, 0.7809], ["O", 0.6263, 0.9036, 0.5934], ["Si", 0.9187, 0.6086, 0.7608], ["O", 0.2768, 0.6549, 0.7009], ["N", 0.4825, 0.035, 0.7378], ["O", 0.9159, 0.4179, 0.656], ["O", 0.5401, 0.2617, 0.8551], ["N", 0.8132, 0.8516, 0.5624], ["Si", 0.4893, 0.7903, 0.507], ["O", 0.3695, 0.8364, 0.8384], ["Si", 0.2066, 0.1174, 0.7612], ["Si", 0.3788, 0.9467, 0.7317], ["N", 0.7564, 0.3624, 0.8274], ["O", 0.2701, 0.6772, 0.7888], ["N", 0.3013, 0.3535, 0.5834], ["O", 0.9761, 0.3454, 0.4704], ["Si", 0.7708, 0.5795, 0.6036], ["Si", 0.0623, 0.1606, 0.6525], ["N", 0.8329, 0.408, 0.893], ["O", 0.4395, 0.2008, 0.6142], ["N", 0.4558, 0.921, 0.9135], ["Si", 0.1365, 0.6937, 0.7933], ["Si", 0.5563, 0.0225, 0.925], ["Si", 0.3425, 0.1095, 0.8321], ["Si", 0.4076, 0.2776, 0.8679], ["O", 0.8303, 0.5672, 0.8418], ["Si", 0.7853, 0.7877, 0.7261], ["O", 0.8479, 0.4904, 0.7651], ["Si", 0.8576, 0.3022, 0.8591], ["O", 0.237, 0.7233, 0.51], ["N", 0.5889, 0.0749, 0.6552], ["Si", 0.3555, 0.6338, 0.6101], ["O", 0.3966, 0.3643, 0.977], ["O", 0.2994, 0.5164, 0.494], ["N", 0.613, 0.2763, 0.5656], ["N", 0.9172, 0.5925, 0.6044], ["Si", 0.218, 0.0722, 0.6832], ["N", 0.288, 0.7891, 0.9079], ["Si", 0.3388, 0.4128, 0.938], ["N", 0.8799, 0.9882, 0.8879], ["N", 0.7227, 0.6382, 0.5596], ["Si", 0.3275, 0.8904, 0.9418], ["N", 0.272, 0.2439, 0.7485], ["N", 0.414, 0.9924, 0.6051], ["O", 0.9338, 0.1966, 0.6611], ["Si", 0.8413, 0.0607, 0.5123], ["N", 0.4404, 0.8365, 0.7031], ["Si", 0.5955, 0.3412, 0.52], ["N", 0.5275, 0.4166, 0.6289], ["N", 0.2766, 0.1327, 0.5543], ["Si", 0.154, 0.7609, 0.8881], ["N", 0.7232, 0.2805, 0.6427], ["Si", 0.6086, 0.7668, 0.7917], ["O", 0.0333, 0.0914, 0.9323], ["Si", 0.9638, 0.1031, 0.8914], ["O", 0.6732, 0.7219, 0.9138], ["O", 0.6901, 0.593, 0.6421], ["Si", 0.5494, 0.327, 0.7376], ["Si", 0.7582, 0.5066, 0.5386], ["O", 0.111, 0.0305, 0.6561], ["Si", 0.1359, 0.4572, 0.7593], ["N", 0.0771, 0.8799, 0.8972], ["N", 0.1953, 0.4406, 0.7121], ["O", 0.9708, 0.2909, 0.8322], ["N", 0.4715, 0.0703, 0.82], ["Si", 0.366, 0.7695, 0.7965], ["N", 0.2903, 0.5898, 0.5693], ["Si", 0.648, 0.355, 0.6057], ["N", 0.2887, 0.5279, 0.6377], ["O", 0.1081, 0.6306, 0.9882], ["O", 0.8693, 0.6758, 0.7205], ["O", 0.6338, 0.5334, 0.8737], ["Si", 0.9906, 0.2501, 0.7849], ["Si", 0.8885, 0.4823, 0.9292], ["N", 0.0647, 0.58, 0.7704], ["N", 0.8845, 0.7648, 0.8733], ["N", 0.9483, 0.9642, 0.5081], ["Si", 0.7262, 0.6833, 0.9555], ["O", 0.3394, 0.747, 0.6358], ["O", 0.6372, 0.0761, 0.8727], ["Si", 0.3974, 0.336, 0.6236], ["Si", 0.3722, 0.4018, 0.4875], ["N", 0.2436, 0.5017, 0.9521], ["Si", 0.3324, 0.3384, 0.78], ["Si", 0.0182, 0.2464, 0.4981], ["Si", 0.0841, 0.0449, 0.8173], ["Si", 0.3957, 0.1036, 0.5715], ["N", 0.0655, 0.1314, 0.7765], ["N", 0.6558, 0.1218, 0.7901], ["N", 0.519, 0.0651, 0.5474], ["Si", 0.7386, 0.1803, 0.7522], ["N", 0.0773, 0.651, 0.4644], ["N", 0.0926, 0.4353, 0.6042], ["N", 0.7504, 0.0681, 0.5533], ["O", 0.4455, 0.662, 0.5103], ["O", 0.8025, 0.7788, 0.9753], ["Si", 0.3831, 0.722, 0.6811], ["N", 0.016, 0.4579, 0.9443], ["N", 0.9882, 0.9142, 0.9759], ["N", 0.7398, 0.4487, 0.5861], ["Si", 0.5766, 0.7739, 0.7044], ["O", 0.5011, 0.1255, 0.9473], ["N", 0.6258, 0.2209, 0.4955], ["Si", 0.617, 0.67, 0.8744], ["O", 0.5967, 0.9016, 0.7944], ["O", 0.1345, 0.7256, 0.8413], ["O", 0.0601, 0.1107, 0.8583], ["N", 0.6792, 0.7226, 0.8327], ["N", 0.1559, 0.2033, 0.6873], ["O", 0.4174, 0.3982, 0.4431], ["N", 0.6279, 0.7889, 0.5023], ["Si", 0.4541, 0.0784, 0.6414], ["N", 0.8885, 0.528, 0.5228], ["O", 0.8318, 0.7584, 0.4979], ["O", 0.7857, 0.9914, 0.633], ["O", 0.0916, 0.1577, 0.4705], ["Si", 0.5103, 0.9403, 0.5737], ["O", 0.0975, 0.2075, 0.6102], ["O", 0.4778, 0.4061, 0.5181], ["Si", 0.748, 0.4747, 0.8589], ["Si", 0.9673, 0.6039, 0.5551], ["N", 0.7306, 0.113, 0.7067], ["N", 0.6606, 0.7365, 0.7461], ["N", 0.6952, 0.0107, 0.9367], ["Si", 0.6492, 0.195, 0.6749], ["O", 0.3437, 0.2633, 0.8222], ["N", 0.0972, 0.286, 0.5388], ["O", 0.4851, 0.7095, 0.7914], ["O", 0.3532, 0.152, 0.8781], ["O", 0.625, 0.6474, 0.9861], ["O", 0.0799, 0.578, 0.665], ["O", 0.0935, 0.5639, 0.5399], ["N", 0.6844, 0.3218, 0.7475], ["N", 0.8944, 0.7176, 0.7935], ["O", 0.1067, 0.65, 0.9107], ["Si", 0.9167, 0.8386, 0.5265], ["Si", 0.7887, 0.3718, 0.7774], ["Si", 0.1159, 0.5598, 0.946], ["N", 0.2171, 0.9695, 0.955], ["N", 0.2896, 0.2951, 0.4967], ["Si", 0.7505, 0.9585, 0.5869], ["Si", 0.1068, 0.6777, 0.5116], ["O", 0.6824, 0.4411, 0.5069], ["O", 0.5443, 0.263, 0.6955], ["O", 0.4544, 0.8392, 0.5502], ["N", 0.8583, 0.245, 0.7686], ["Si", 0.9539, 0.8794, 0.869], ["N", 0.5136, 0.6525, 0.6813], ["Si", 0.732, 0.7593, 0.5339], ["N", 0.2309, 0.0586, 0.8093], ["O", 0.3397, 0.8711, 0.7687], ["O", 0.9123, 0.2985, 0.5927], ["Si", 0.7027, 0.9945, 0.6726]]}, "structure_after_r2scan": {"lattice_angstrom": [[12.012, 0.0, 0.0], [0.0, 12.012, 0.0], [0.0, 0.0, 33.833]], "sites_fractional": [["In", 0.0166, 0.9948, 0.4505], ["In", 0.2115, 0.2523, 0.4365], ["In", 0.9569, 0.5109, 0.4596], ["In", 0.2148, 0.7121, 0.436], ["In", 0.4744, 0.9876, 0.4399], ["In", 0.7608, 0.2102, 0.4484], ["In", 0.5073, 0.4832, 0.4178], ["In", 0.7312, 0.8208, 0.4494], ["P", 0.103, 0.3966, 0.3988], ["As", 0.3611, 0.1287, 0.4], ["P", 0.1241, 0.8751, 0.4008], ["As", 0.376, 0.6346, 0.3936], ["P", 0.6549, 0.3574, 0.3964], ["As", 0.8921, 0.1155, 0.3982], ["P", 0.6182, 0.8994, 0.394], ["As", 0.8445, 0.6409, 0.4073], ["In", 0.0085, 0.2567, 0.3551], ["In", 0.243, 0.9968, 0.3544], ["In", 0.9911, 0.7411, 0.3592], ["In", 0.2401, 0.4927, 0.3545], ["In", 0.5059, 0.2485, 0.356], ["In", 0.7549, 0.0106, 0.3528], ["In", 0.5111, 0.758, 0.3527], ["In", 0.7546, 0.508, 0.3552], ["P", 0.125, 0.125, 0.3106], ["As", 0.375, 0.375, 0.3106], ["P", 0.125, 0.625, 0.3106], ["As", 0.375, 0.875, 0.3106], ["P", 0.625, 0.125, 0.3106], ["As", 0.875, 0.375, 0.3106], ["P", 0.625, 0.625, 0.3106], ["As", 0.875, 0.875, 0.3106], ["In", 0.004, 0.0, 0.2663], ["In", 0.246, 0.25, 0.2663], ["In", 0.004, 0.5, 0.2663], ["In", 0.246, 0.75, 0.2663], ["In", 0.504, 0.0, 0.2663], ["In", 0.746, 0.25, 0.2663], ["In", 0.504, 0.5, 0.2663], ["In", 0.746, 0.75, 0.2663], ["P", 0.125, 0.375, 0.2219], ["As", 0.375, 0.125, 0.2219], ["P", 0.125, 0.875, 0.2219], ["As", 0.375, 0.625, 0.2219], ["P", 0.625, 0.375, 0.2219], ["As", 0.875, 0.125, 0.2219], ["P", 0.625, 0.875, 0.2219], ["As", 0.875, 0.625, 0.2219], ["In", 0.004, 0.25, 0.1775], ["In", 0.246, 0.0, 0.1775], ["In", 0.004, 0.75, 0.1775], ["In", 0.246, 0.5, 0.1775], ["In", 0.504, 0.25, 0.1775], ["In", 0.746, 0.0, 0.1775], ["In", 0.504, 0.75, 0.1775], ["In", 0.746, 0.5, 0.1775], ["P", 0.125, 0.125, 0.1331], ["As", 0.375, 0.375, 0.1331], ["P", 0.125, 0.625, 0.1331], ["As", 0.375, 0.875, 0.1331], ["P", 0.625, 0.125, 0.1331], ["As", 0.875, 0.375, 0.1331], ["P", 0.625, 0.625, 0.1331], ["As", 0.875, 0.875, 0.1331], ["In", 0.994, 0.015, 0.0858], ["In", 0.2486, 0.2446, 0.0906], ["In", 0.0032, 0.5016, 0.091], ["In", 0.2479, 0.7469, 0.0931], ["In", 0.5148, 0.9918, 0.089], ["In", 0.7575, 0.2387, 0.0855], ["In", 0.5114, 0.4881, 0.0902], ["In", 0.7395, 0.7584, 0.0886], ["P", 0.1353, 0.381, 0.0486], ["As", 0.3687, 0.1091, 0.047], ["P", 0.1112, 0.8582, 0.0541], ["As", 0.3868, 0.6272, 0.0509], ["P", 0.6121, 0.3482, 0.0418], ["As", 0.8751, 0.1325, 0.0289], ["P", 0.6468, 0.8969, 0.0408], ["As", 0.8688, 0.6219, 0.0482], ["In", 0.9961, 0.3091, 0.9994], ["In", 0.2486, 0.9583, 0.0131], ["In", 0.9926, 0.7481, 0.0028], ["In", 0.2512, 0.5165, 0.0099], ["In", 0.4831, 0.218, 0.9956], ["In", 0.8187, 0.9097, 0.9494], ["In", 0.5142, 0.7595, 0.0118], ["In", 0.7195, 0.5029, 0.0114], ["N", 0.9865, 0.9217, 0.8162], ["O", 0.329, 0.3087, 0.6621], ["O", 0.4725, 0.6743, 0.8736], ["O", 0.4813, 0.6096, 0.6001], ["O", 0.331, 0.0683, 0.6622], ["Si", 0.034, 0.2969, 0.5802], ["O", 0.7636, 0.0013, 0.4695], ["O", 0.0428, 0.3426, 0.758], ["N", 0.8512, 0.1781, 0.8852], ["N", 0.4483, 0.3716, 0.7589], ["Si", 0.1999, 0.5382, 0.6751], ["O", 0.8621, 0.8721, 0.7425], ["O", 0.0764, 0.7864, 0.7651], ["Si", 0.9903, 0.4951, 0.6305], ["Si", 0.5394, 0.0122, 0.7717], ["Si", 0.6269, 0.1357, 0.5354], ["Si", 0.8124, 0.6939, 0.8332], ["O", 0.8854, 0.165, 0.501], ["Si", 0.2309, 0.249, 0.5382], ["Si", 0.0771, 0.9403, 0.9375], ["O", 0.3694, 0.8322, 0.9847], ["N", 0.0117, 0.7298, 0.5408], ["Si", 0.584, 0.1438, 0.8242], ["Si", 0.3952, 0.7828, 0.8796], ["O", 0.2333, 0.4228, 0.7853], ["Si", 0.5455, 0.5522, 0.6372], ["Si", 0.3246, 0.6092, 0.5178], ["N", 0.3703, 0.3709, 0.8894], ["Si", 0.8545, 0.2863, 0.6335], ["Si", 0.2195, 0.4622, 0.5893], ["Si", 0.7596, 0.0603, 0.8864], ["N", 0.2322, 0.0012, 0.7228], ["Si", 0.2348, 0.2936, 0.6973], ["O", 0.4272, 0.843, 0.4662], ["N", 0.6852, 0.8482, 0.6863], ["N", 0.7765, 0.5325, 0.9513], ["Si", 0.9518, 0.831, 0.7776], ["O", 0.6178, 0.8926, 0.5873], ["Si", 0.9113, 0.6001, 0.7568], ["O", 0.2656, 0.6429, 0.6963], ["N", 0.4695, 0.0222, 0.7311], ["O", 0.904, 0.4053, 0.6514], ["O", 0.5373, 0.2511, 0.8494], ["N", 0.8114, 0.841, 0.5617], ["Si", 0.4894, 0.7797, 0.5024], ["O", 0.3562, 0.8208, 0.8365], ["Si", 0.2009, 0.1052, 0.7569], ["Si", 0.3673, 0.9325, 0.7276], ["N", 0.7575, 0.3504, 0.8226], ["O", 0.2603, 0.6674, 0.7854], ["N", 0.2891, 0.341, 0.5783], ["O", 0.9489, 0.3351, 0.4663], ["Si", 0.762, 0.5666, 0.5992], ["Si", 0.0509, 0.1499, 0.6484], ["N", 0.8344, 0.3987, 0.8882], ["O", 0.4286, 0.1881, 0.6079], ["N", 0.4439, 0.8903, 0.9124], ["Si", 0.1267, 0.6798, 0.7902], ["Si", 0.538, 0.9903, 0.9272], ["Si", 0.342, 0.0973, 0.8274], ["Si", 0.4055, 0.2657, 0.8627], ["O", 0.8225, 0.5602, 0.8393], ["Si", 0.7759, 0.7779, 0.722], ["O", 0.8414, 0.4825, 0.761], ["Si", 0.859, 0.292, 0.8543], ["O", 0.2365, 0.7116, 0.5064], ["N", 0.5762, 0.0636, 0.6502], ["Si", 0.3471, 0.6208, 0.6059], ["O", 0.3932, 0.3477, 0.9721], ["O", 0.2999, 0.5098, 0.4875], ["N", 0.6027, 0.2659, 0.5581], ["N", 0.9081, 0.5794, 0.6006], ["Si", 0.2052, 0.0599, 0.6788], ["N", 0.2756, 0.7597, 0.9061], ["Si", 0.3312, 0.3943, 0.9337], ["N", 0.8786, 0.979, 0.8879], ["N", 0.7169, 0.6275, 0.5551], ["Si", 0.3171, 0.8599, 0.9406], ["N", 0.266, 0.2313, 0.7437], ["N", 0.4055, 0.9816, 0.5988], ["O", 0.922, 0.1854, 0.6561], ["Si", 0.8348, 0.0375, 0.5087], ["N", 0.4292, 0.8214, 0.6996], ["Si", 0.595, 0.3268, 0.5117], ["N", 0.5163, 0.4036, 0.6228], ["N", 0.2681, 0.1205, 0.5477], ["Si", 0.1396, 0.7357, 0.886], ["N", 0.711, 0.2689, 0.636], ["Si", 0.5994, 0.7575, 0.7865], ["O", 0.0378, 0.075, 0.9302], ["Si", 0.9667, 0.0935, 0.8901], ["O", 0.6578, 0.693, 0.9083], ["O", 0.6809, 0.5791, 0.6375], ["Si", 0.5446, 0.3189, 0.7327], ["Si", 0.7523, 0.4965, 0.5336], ["O", 0.097, 0.0194, 0.652], ["Si", 0.1291, 0.4453, 0.7548], ["N", 0.0705, 0.8607, 0.8935], ["N", 0.1887, 0.4282, 0.7076], ["O", 0.9689, 0.2771, 0.8266], ["N", 0.471, 0.0592, 0.8147], ["Si", 0.3552, 0.76, 0.7933], ["N", 0.2875, 0.5757, 0.5642], ["Si", 0.6363, 0.3437, 0.5992], ["N", 0.2771, 0.5161, 0.6328], ["O", 0.1057, 0.6158, 0.9864], ["O", 0.8623, 0.6673, 0.7165], ["O", 0.6247, 0.5117, 0.8665], ["Si", 0.9846, 0.2375, 0.779], ["Si", 0.874, 0.4602, 0.9294], ["N", 0.057, 0.5684, 0.7659], ["N", 0.8669, 0.7631, 0.8696], ["N", 0.9524, 0.9547, 0.5088], ["Si", 0.7077, 0.6568, 0.9503], ["O", 0.3309, 0.7339, 0.6314], ["O", 0.6753, 0.0827, 0.8514], ["Si", 0.3863, 0.3239, 0.6182], ["Si", 0.3591, 0.3886, 0.4809], ["N", 0.23, 0.4767, 0.9488], ["Si", 0.3267, 0.3266, 0.775], ["Si", 0.0029, 0.2384, 0.4932], ["Si", 0.0807, 0.0349, 0.8138], ["Si", 0.387, 0.0946, 0.566], ["N", 0.0599, 0.1187, 0.7726], ["N", 0.6386, 0.1213, 0.7775], ["N", 0.5104, 0.054, 0.5405], ["Si", 0.7321, 0.1751, 0.7441], ["N", 0.0739, 0.6445, 0.4621], ["N", 0.0818, 0.4233, 0.5999], ["N", 0.7431, 0.0547, 0.5486], ["O", 0.4472, 0.6508, 0.5055], ["O", 0.7818, 0.7545, 0.9688], ["Si", 0.3732, 0.7081, 0.6771], ["N", 0.9979, 0.4362, 0.95], ["N", 0.9802, 0.8947, 0.9707], ["N", 0.7285, 0.4379, 0.5804], ["Si", 0.5666, 0.7609, 0.7003], ["O", 0.4872, 0.087, 0.9531], ["N", 0.6304, 0.2037, 0.4889], ["Si", 0.6029, 0.6474, 0.8676], ["O", 0.5945, 0.8934, 0.7869], ["O", 0.1211, 0.7024, 0.839], ["O", 0.0591, 0.0968, 0.8558], ["N", 0.6661, 0.7094, 0.8279], ["N", 0.1455, 0.1922, 0.6828], ["O", 0.3821, 0.3764, 0.4339], ["N", 0.6285, 0.7878, 0.5001], ["Si", 0.4415, 0.0648, 0.6363], ["N", 0.8833, 0.5203, 0.5189], ["O", 0.835, 0.7572, 0.4971], ["O", 0.7746, 0.9829, 0.6291], ["O", 0.0809, 0.1546, 0.4655], ["Si", 0.5016, 0.9299, 0.5679], ["O", 0.0862, 0.1956, 0.6058], ["O", 0.4786, 0.3905, 0.5035], ["Si", 0.7449, 0.4617, 0.8541], ["Si", 0.9631, 0.5908, 0.5521], ["N", 0.7234, 0.105, 0.6995], ["N", 0.6521, 0.7224, 0.7414], ["N", 0.6782, 0.9959, 0.9222], ["Si", 0.6379, 0.1844, 0.6687], ["O", 0.3402, 0.2515, 0.8173], ["N", 0.0814, 0.2724, 0.5342], ["O", 0.4748, 0.7032, 0.7866], ["O", 0.3541, 0.1393, 0.8735], ["O", 0.6078, 0.6303, 0.9831], ["O", 0.0696, 0.564, 0.6614], ["O", 0.0893, 0.5494, 0.5363], ["N", 0.6811, 0.3191, 0.7408], ["N", 0.886, 0.7073, 0.7903], ["O", 0.0863, 0.6256, 0.9091], ["Si", 0.9206, 0.8298, 0.5283], ["Si", 0.7849, 0.3622, 0.772], ["Si", 0.1033, 0.5392, 0.9458], ["N", 0.2118, 0.9457, 0.9525], ["N", 0.2734, 0.2887, 0.4928], ["Si", 0.7424, 0.948, 0.5837], ["Si", 0.1051, 0.6655, 0.5096], ["O", 0.6827, 0.4276, 0.5008], ["O", 0.5373, 0.2534, 0.691], ["O", 0.4454, 0.829, 0.5443], ["N", 0.8527, 0.235, 0.7621], ["Si", 0.9486, 0.8693, 0.8646], ["N", 0.5041, 0.6397, 0.6765], ["Si", 0.7301, 0.7508, 0.5321], ["N", 0.2272, 0.049, 0.8053], ["O", 0.3296, 0.8634, 0.7663], ["O", 0.9002, 0.2869, 0.5877], ["Si", 0.6911, 0.9848, 0.6686]]}, "definitions": "The barrier for holes is the channel's valence edge less the insulator's, and that for electrons is the insulator's conduction edge less the channel's. By our own rule, the glass's valence edge passes over one filled level for every 20 anions, which in oxides usually puts it 0.2 to 0.7 eV under the highest, and with nitrogen can put it further. Its conduction edge passes over up to as many empty levels that are spread over fewer than ten atoms.", "run_times": ["r²SCAN and HSE06 on the channel's crystal in our DFT code (8 atoms): 118 s on 16 vCPUs (AMD EPYC).", "melt, quench and vibrations of the glass with PET-MAD, 6 runs (125 atoms): 1,807 to 3,124 s each on 4 vCPUs (AMD EPYC).", "r²SCAN relaxation of the glass in our DFT code, 5 runs (125 atoms): 89 to 434 s each on 16 vCPUs (AMD EPYC).", "levels of the glass in our DFT code, once with HSE06 and twice with dielectric-dependent PBE0, 5 runs (125 atoms): 281 to 481 s each on 16 vCPUs (AMD EPYC, Intel Xeon).", "r²SCAN relaxation of the glass in our DFT code, with no result: 279 s on 16 vCPUs (AMD EPYC).", "melt and quench of the insulator on the channel with PET-MAD, 10 runs (277 atoms): 566 to 2,884 s each on 16 vCPUs (AMD EPYC, Intel Xeon).", "r²SCAN relaxation of the stack in our DFT code, 10 runs (277 atoms): 284 to 769 s each on 16 vCPUs (AMD EPYC, Intel Xeon)."]}